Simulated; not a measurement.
{"formula": "TbNi4Au", "space_group": "F-43m", "property": "surface energy and work function", "of": {"face": "(1 1 1)", "terminations": ["Au, with Ni at 0.49 Å beneath it as cut", "3 Ni, with Tb at 1.50 Å beneath it as cut"]}, "method": {"name": "r²SCAN on a slab", "program": "our DFT code", "known_error": "In our r²SCAN tests on four faces of Fe and Ni, work functions were 0.25 to 1.0 eV too low, and Fe's mean surface energy matched measurement; other magnets' are untested."}, "notes": ["The slab was started in the crystal's magnetic order, and no other was tried at the face.", "The surface stress is rough: in our test on one face of a metal, it went from 0.8 to 1.9 N/m with the mesh and the thickness.", "The moments are sizes, for each element's outermost atoms, however deep those lie. Each is within a sphere whose radius is about 0.4 of its atom's shortest bond, so a change in that bond at the face changes the value by that alone.", "The cut breaks 28.9 Ni–Au (2.87 Å), 14.5 Ni–Ni (2.43 Å), 14.5 Tb–Ni (2.87 Å) and 4.8 Tb–Au (3.00 Å) bonds per nm², for the two new faces together.", "The slab's two sides differ, so its energy and stress are their means, and any pair of numbers is in the order of the terminations.", "The slab is bare and stoichiometric. A learned potential (PET-OMat) chose its cut and starting positions, from which r²SCAN relaxed it, with its middle held. A reconstruction may have been missed, and no other thickness was tried.", "The values leave out spin–orbit coupling.", "The remaining notes are on the crystal's structure and ground state.", "Tb is calculated as trivalent, with its 4f electrons held in the core, so their moment and levels are left out. Its PAW file is pslibrary's, regenerated with an added f projector that was set by agreement with VASP.", "The ground state's values with spin–orbit coupling are our DFT code's without it, plus the changes that VASP finds in r²SCAN, since our DFT code can't add it with our PAW files that hold 4f electrons in the core."], "caution": "The crystal's structure or ground state is in some doubt; see the notes after the results.", "values": {"mean_surface_energy_J_per_m2": 1.82, "work_function_eV": [4.81, 4.77], "mean_tensile_surface_stress_averaged_over_directions_N_per_m": 0.8, "outer_atoms_move_out_from_slab_middle_A": [{"Au": -0.19}, {"Ni": -0.08}], "moment_within_spheres_of_topmost_atoms_μB": [{"Ni": 0.28}, {"Ni": 0.55}], "their_moment_within_spheres_in_the_crystal_μB": [{"Ni": 0.42}, {"Ni": 0.42}]}, "structure": {"cell": {"a": 6.924}, "sites": [["Tb", "4a", 0, 0, 0], ["Ni", "16e", 0.6241, 0.6241, 0.6241], ["Au", "4c", 0.25, 0.25, 0.25]], "relaxed_in": "r²SCAN", "starting_structure": "a calculated one from the Materials Project", "slab": {"atoms": 18, "thickness_A": 12.0, "surface_cell": {"a": 4.9, "b": 4.9, "gamma": 120.0}}}, "ground_state": {"method": "r²SCAN", "program": "our DFT code", "energy_above_hull_meV_per_atom": 27, "magnetic_order_without_4f_moments": "ferromagnetic"}, "notes_on_the_results": {"notes": ["Another cut of this face gives 1.84 J/m², as the mean of its two sides.", "The remaining notes are on the crystal's structure and ground state.", "Learned potentials relaxed some other structures of this formula and put them higher, and DFT didn't calculate them, so one may still be lower.", "DFT often gives a metal weak moments, outside its 4f shells, that the real one lacks, so this one's may not be real. In the real crystal, ordered 4f spins can induce such weak moments, and set their order."]}, "run_times": {"this_property": ["The learned potential PET-OMat, first guess at the structure, which DFT may not use (6 atoms): 12 s on 4 vCPUs (AMD EPYC).", "The learned potential PET-OMat, screening and relaxations of candidate slabs, 3 runs (at most 96 atoms): from 46 s (1 face) to 2.2 min (7 faces) on 16 vCPUs (AMD EPYC), summing to 4.0 min.", "Our DFT code, r²SCAN relaxation in a fixed cell, 6 runs (spin-polarised, cell with vacuum): from 29 s (18 atoms, 64 k-points, 4 steps) to 3.3 min (30 atoms, 48 k-points, 4 steps) on 16 vCPUs (AMD EPYC), summing to 10 min.", "Our DFT code, r²SCAN single point, 8 runs (spin-polarised): from 26 s (18 atoms, 144 k-points, cell with vacuum) to 3.5 min (30 atoms, 96 k-points, cell with vacuum) on 16 vCPUs (AMD EPYC), summing to 16 min.", "Our DFT code, r²SCAN single point, 2 runs (6 atoms, spin-polarised): 5.1 min (2,448 k-points) and 5.7 min (2,736 k-points) on 4 vCPUs (AMD EPYC).", "Together these used 8.8 vCPU-hours.", "These runs were for 6 cuts of its faces together."]}}